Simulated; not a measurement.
{"formula": "NiAl", "space_group": "Pm-3m", "property": "the thermal expansion, the Grüneisen parameter, and the volume and bulk modulus when warm", "method": {"name": "quasi-harmonic phonons, starting from the crystal as relaxed in r²SCAN", "program": "The DFT code; the learned potential PET-OMAD; the learned potential PET-MAD; the learned potential PET-OMat", "settings": {"functional": "PBEsol", "axes": false}, "run_in": "PBEsol", "by_quantity": ["bulk modulus: PBEsol, Reuss's bound at 300 K, on the crystal relaxed again in that", "Grüneisen parameter, linear thermal expansion: PBEsol, quasi-harmonic to first order, at 300 K, on the crystal relaxed again in that", "heat capacity: PBEsol, quasi-harmonic to first order, at constant pressure, with the electrons' part, if any, at 300 K, on the crystal relaxed again in that", "mean linear thermal expansion: PBEsol, quasi-harmonic to first order, on the crystal relaxed again in that"], "in_general": "Phonons at a few wavevectors are calculated with the crystal pulled and pushed, after relaxing it in the chosen functional. Grüneisen's relation gives the expansion, at the volume of 0 K. Further anharmonicity and magnetic disorder are left out. For 50 simple crystals at 300 K, PBEsol and r²SCAN were typically 5–10% off measurement, and one time in ten a quarter off (Adachi, 2009; Corruccini and Gniewek, 1961; others). The DFT code gives the forces and stresses. Our own scripts take the compliance and the phonons by finite differences, and sum over the modes. Learned potentials, on structures that they relaxed, usually guide the choice of wavevectors and swelling.", "caveats": ["Learned potentials only chose its wavevectors and screened its stability.", "Here the full approximation takes each frequency as a straight line in the strain. In our test on seven cubic crystals, a fifth to a third of its rise over the first-order value came from that simplification.", "This first-order formula was chosen here over the full quasi-harmonic one because it matched measured expansions better, and this crystal may have been among those compared."]}, "structure": {"cell": {"a": 2.863}, "sites": [["Ni", "1a", 0, 0, 0], ["Al", "1b", 0.5, 0.5, 0.5]], "relaxed_in": "r²SCAN", "starting_structure": "a measured one from the Crystallography Open Database"}, "values": {"mean_linear_thermal_expansion_at_300_K_by_PBEsol_in_10⁻⁶/K": 12.1, "mean_linear_thermal_expansion_from_300_to_1000_K_by_PBEsol_in_10⁻⁶/K": 13.1, "mean_Grüneisen_parameter_at_300_K_by_PBEsol": 1.93, "thermal_pressure_coefficient_at_300_K_by_PBEsol_in_MPa/K": 6.11, "Reuss_bulk_modulus_at_300_K_by_PBEsol_in_GPa": "164.7 (and 173.0 at 0 K without vibrations)", "heat_capacity_at_constant_pressure_at_300_K_by_PBEsol_in_J/(K·mol_of_atoms)": 23.0, "volume_at_300_K_with_vibrations_by_PBEsol_in_Å³_per_atom": "11.88 (and 11.72 without them)", "mean_linear_thermal_expansion_at_300_K_in_the_full_quasi-harmonic_approximation_by_PBEsol_in_10⁻⁶/K": 12.8, "share_of_the_positive_part_of_the_expansion_at_300_K_that_modes_with_a_negative_Grüneisen_parameter_cancel_by_PBEsol_in_%": 0}, "notes_on_the_results": {"notes": ["Thermal expansion, quasi-harmonic to first order, in the DFT code with PBEsol, after relaxing the crystal again in that method, to 11.72 Å³ per atom. The calculation is without spin, as the crystal had no moments in r²SCAN. The phonons are frozen waves at 4 special wavevectors, in supercells of up to 12 atoms, with the crystal pulled and pushed by up to 0.8%. The wavevectors were chosen by the learned potentials PET-OMAD and PET-MAD, which give 14.5 and 13.6 × 10⁻⁶/K for the mean coefficient, on structures that the potentials relaxed and DFT didn't. In our tests such a set typically missed a denser one's mean coefficient by 1%, and one time in ten by 4%.", "At 300 K the mean linear coefficient is 12.1 × 10⁻⁶/K. The mean coefficient is 6.4 at 100 K, 10.6 at 200 K, 12.7 at 400 K, 13.0 at 500 K, 13.3 at 700 K, 13.5 at 1000 K and 13.6 at 1300 K, and averages 13.1 from 300 to 1000 K. The modes and the stiffness are kept as at 0 K, so a real crystal's coefficient usually rises further when hot.", "At 300 K the coefficient is the mean Grüneisen parameter, 1.93, times the heat capacity, 3.17 J/(K cm³), over three times the bulk modulus, 168.9 GPa by Reuss's bound, all at the volume that zero-point motion gives at 0 K. The first two multiply to the thermal pressure coefficient, by which the pressure rises at fixed volume: 6.11 MPa/K. The full quasi-harmonic approximation, which lets the crystal soften as it swells, gives 12.8 × 10⁻⁶/K, which is no surer. Here the full approximation takes each frequency as a straight line in the strain. In our test on seven cubic crystals, a fifth to a third of its rise over the first-order value came from that simplification.", "The lower half of the modes, at 148 cm⁻¹ on average and with 90% of their kinetic energy on Ni, have a Grüneisen parameter of 2.05, and add 6.8 × 10⁻⁶/K to the mean coefficient. For the upper half (318 cm⁻¹, 90% on Al) those are 1.81 and 5.2. In our test, a finer set of wavevectors typically moved such a parameter by under 0.1, but by up to 0.4, and a frequency by up to 6%. The electrons add 0.1 × 10⁻⁶/K to the mean coefficient. No mode at these wavevectors has a negative Grüneisen parameter.", "Zero-point motion changes the static crystal's volume by +0.65%, and warming to 300 K by a further +0.69%, which makes 11.88 Å³ per atom. That takes the bulk modulus from the static crystal's 173.0 GPa to 164.7. The heat capacity at 300 K is 22.5 J/(K·mol of atoms) at constant volume, and 23.0 at constant pressure. Of each, 0.3 is the electrons'.", "The calculated modes' frequencies follow, in cm⁻¹ at the volume of 0 K, with each one's Grüneisen parameter under an even pressure in brackets. At q = (1/6, 1/6, 1/6), which stands for 29.6% of the zone: 2 × 94 (1.96), 184 (1.94), 302 (1.67), 2 × 308 (1.93). At q = (1/2, 1/6, 1/6), which stands for 44.4% of the zone: 157 (2.44), 164 (1.81), 165 (1.71), 287 (1.69), 301 (1.92), 365 (1.78). At q = (1/2, 1/2, 1/6), which stands for 22.2% of the zone: 2 × 135 (2.18), 172 (2.15), 281 (1.69), 2 × 353 (1.91). At R, which stands for 3.7% of the zone: 3 × 165 (2.82), 3 × 339 (1.71). Here q is in the reciprocal axes of the conventional cell.", "In DFT the crystal is stable at the wavevectors that were calculated, near the volume that zero-point motion gives it, and hasn't been tested elsewhere. The electrons are smeared by 0.25 eV, which can hide an instability that comes from states near the Fermi level. The crystal is stable throughout the zone in the learned potentials PET-OMAD, PET-MAD and PET-OMat, on structures that the potentials relaxed and DFT didn't. Left out are defects, melting and other changes of phase, and any anharmonicity beyond the modes' shift with strain."], "on_the_method": {"caveats": ["The wavevectors were chosen by the learned potentials PET-OMAD and PET-MAD, which give 14.5 and 13.6 × 10⁻⁶/K for the mean coefficient, on structures that the potentials relaxed and DFT didn't. In our tests such a set typically missed a denser one's mean coefficient by 1%, and one time in ten by 4%.", "For the upper half (318 cm⁻¹, 90% on Al) those are 1.81 and 5.2. In our test, a finer set of wavevectors typically moved such a parameter by under 0.1, but by up to 0.4, and a frequency by up to 6%."]}}, "run_times": {"this_calculation": ["PBEsol single point, 15 runs: from 1 s (2 atoms, 500 k-points) to 28 s (12 atoms, 200 k-points) on 4 vCPUs, summing to 2.2 min.", "PBEsol relaxation, 2 runs (2 atoms): 3 s (4,000 k-points, 4 steps) and 4 s (9,826 k-points, 3 steps) on 4 vCPUs (AMD EPYC).", "The learned potential PET-OMAD, relaxation, and quasi-harmonic phonons in supercells (2-atom unit cell): 31 s on 4 vCPUs (AMD EPYC).", "The learned potential PET-MAD, relaxation, and quasi-harmonic phonons in supercells (2-atom unit cell): 44 s on 4 vCPUs (AMD EPYC).", "The learned potential PET-OMat, relaxation, and quasi-harmonic phonons in supercells (2-atom unit cell): 32 s on 4 vCPUs (AMD EPYC).", "Together these used 16 vCPU-minutes."]}}